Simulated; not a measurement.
{"formula": "BaBiSe2F", "space_group": "P4/nmm", "property": "infrared spectrum", "method": {"name": "r²SCAN+rVV10, from the harmonic vibrations at Γ and the Born charges, with the response to a field in r²SCAN", "program": "dft", "known_error": "In our tests of r²SCAN on 200 measured infrared and Raman lines of 41 crystals, half of the frequencies were within 1.6% and nine in ten within 7%, soft ones worst, but no intensity was compared with a measurement."}, "notes": ["By symmetry, the optical modes are 4A1g + B1g + 5Eg, seen in Raman spectra alone; and 4A2u + 4Eu, seen in infrared spectra alone.", "Only a few kinds of bond are examined in naming a mode's motion, so it may also stretch others.", "The lines are at their harmonic, transverse frequencies, and a negative one is imaginary. Stability away from Γ wasn't calculated. Intensities are areas, averaged over directions and for a mole of the formula as it's written. A relative one has the largest as 100, and is null where symmetry forbids the line. Brackets give the direction of the field that is absorbed. Only the main shares of the kinetic energy are given.", "The remaining notes are on the crystal's structure and ground state.", "The ground state's two gaps alone don't show whether spin–orbit coupling has inverted the bands.", "Without spin–orbit coupling, the gap in r²SCAN+rVV10 of a compound of Pb, Bi or Po can be far wider than the real one, as it is in PbTe and Bi₂Te₃.", "With spin–orbit coupling a gap in r²SCAN+rVV10 is usually too narrow, unless the bands are inverted, so it needn't be nearer the real one than the gap without."], "caution": "Some of these results are doubtful; see the notes after them.", "structure": {"origin_choice": 2, "cell": {"a": 4.263, "c": 14.737}, "sites": [["Ba", "2c", 0.25, 0.25, 0.1048], ["Bi", "2c", 0.25, 0.25, 0.6254], ["Se", "2c", 0.25, 0.25, 0.3952], ["Se", "2c", 0.25, 0.25, 0.8023], ["F", "2a", 0.75, 0.25, 0]], "relaxed_in": "r²SCAN+rVV10", "starting_structure": "a calculated one, made by putting other elements into a structure from the Materials Project or the Crystallography Open Database and relaxing it with the learned potential PET-OMat"}, "values": {"infrared_active_lines": 8, "strongest_line_cm-1": null, "as_calculated_for_the_unstable_structure": {"strongest_line_cm-1": null, "its_intensity_km_per_mol": null, "total_intensity_km_per_mol": 3064, "highest_polar_longitudinal_frequency_cm-1": 353, "lines": [{"frequency_cm-1": -76, "symmetry": "Eu (⊥ c)", "relative_intensity": 100, "raman_active": false, "kinetic_energy": "Se 70%, Bi 30%", "motion": "stretches Bi–Se"}, {"frequency_cm-1": -69, "symmetry": "Eg", "relative_intensity": null, "raman_active": true, "kinetic_energy": "Se 59%, Bi 41%", "motion": "stretches Bi–Se"}, {"frequency_cm-1": 30, "symmetry": "Eg", "relative_intensity": null, "raman_active": true, "kinetic_energy": "Bi 57%, Se 41%"}, {"frequency_cm-1": 35, "symmetry": "Eu (⊥ c)", "relative_intensity": 0, "raman_active": false, "kinetic_energy": "Ba 36%, Bi 30%, Se 29%"}, {"frequency_cm-1": 54, "symmetry": "A2u (∥ c)", "relative_intensity": 2, "raman_active": false, "kinetic_energy": "Ba 53%, Se 41%"}, {"frequency_cm-1": 57, "symmetry": "A1g", "relative_intensity": null, "raman_active": true, "kinetic_energy": "Bi 74%, Se 24%"}, {"frequency_cm-1": 63, "symmetry": "Eg", "relative_intensity": null, "raman_active": true, "kinetic_energy": "Ba 49%, Se 48%"}, {"frequency_cm-1": 81, "symmetry": "A1g", "relative_intensity": null, "raman_active": true, "kinetic_energy": "Se 97%"}, {"frequency_cm-1": 98, "symmetry": "A2u (∥ c)", "relative_intensity": 1, "raman_active": false, "kinetic_energy": "Se 49%, Bi 36%"}, {"frequency_cm-1": 119, "symmetry": "Eu (⊥ c)", "relative_intensity": 2, "raman_active": false, "kinetic_energy": "Se 71%, Ba 24%"}, {"frequency_cm-1": 129, "symmetry": "Eg", "relative_intensity": null, "raman_active": true, "kinetic_energy": "Se 52%, Ba 47%"}, {"frequency_cm-1": 132, "symmetry": "A1g", "relative_intensity": null, "raman_active": true, "kinetic_energy": "Ba 95%"}, {"frequency_cm-1": 196, "symmetry": "A2u (∥ c)", "relative_intensity": 20, "raman_active": false, "kinetic_energy": "Se 69%, Bi 17%", "motion": "stretches Bi–Se"}, {"frequency_cm-1": 208, "symmetry": "Eu (⊥ c)", "relative_intensity": 15, "raman_active": false, "kinetic_energy": "F 86%", "motion": "stretches Ba–F"}, {"frequency_cm-1": 216, "symmetry": "B1g", "relative_intensity": null, "raman_active": true, "kinetic_energy": "F 100%", "motion": "stretches Ba–F"}, {"frequency_cm-1": 233, "symmetry": "A1g", "relative_intensity": null, "raman_active": true, "kinetic_energy": "Se 78%, Bi 20%", "motion": "stretches Bi–Se"}, {"frequency_cm-1": 260, "symmetry": "Eg", "relative_intensity": null, "raman_active": true, "kinetic_energy": "F 98%", "motion": "stretches Ba–F"}, {"frequency_cm-1": 303, "symmetry": "A2u (∥ c)", "relative_intensity": 16, "raman_active": false, "kinetic_energy": "F 78%", "motion": "stretches Ba–F"}]}}, "ground_state": {"method": "r²SCAN+rVV10", "program": "dft", "energy_above_hull_meV_per_atom": 26, "magnetic_order": "none"}, "notes_on_the_results": {"notes": ["The mode at 76i cm⁻¹ would give the strongest line if its frequency were real. No line or strength counts as a value, since the structure is unstable.", "The Born charges, as means over directions and each element's atoms, are 3.16 for Ba, 6.03 for Bi, −3.62 for Se and −1.94 for F. A line's dipole needn't follow from the mean Born charges, since their principal values run from 2.61 to 4.27 for Ba, from 2.79 to 7.66 for Bi, from −7.56 to −1.14 for Se and from −3.12 to −1.36 for F.", "An imaginary frequency means that in r²SCAN+rVV10 the crystal would distort along that vibration. Moving the atoms along the vibration at 76i cm⁻¹ would lower the space group to Aem2 or Pmn2_1, or further, depending on how its components are combined.", "Spin–orbit coupling more than halves the gap in r²SCAN+rVV10, so these values, which leave it out, may be far off."]}, "run_times": {"this_property": ["r²SCAN+rVV10 finite-difference Γ-point phonons with their ground state (10 atoms, 100 k-points): 64 s on 16 vCPUs (Intel Xeon).", "r²SCAN DFPT permittivity and Born charges with their ground state (10 atoms, 100 k-points, 588-point k-mesh for the density and further k-points of its own for the field's response): 60 s on 16 vCPUs (AMD EPYC).", "Together these used 33 vCPU-minutes."]}}